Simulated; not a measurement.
{"formula": "VWIr3", "space_group": "P-1", "property": "relaxed structure and formation energy", "method": {"name": "r²SCAN", "program": "dft", "known_error": "On alloys and other crystals with few anions or none in our tests, it missed measured formation enthalpies by 0.05 eV per atom and volumes by 1.5% on average. Its competing phases and elements may have used any of our builds. Put on one zero, their energies agreed within 0.13 meV per atom in nine of ten, but about one magnetic run in fifty ended in another state."}, "notes": ["A learned potential took the relaxation's first steps, and DFT finished it. No distortion of lower symmetry was looked for, except any that an order of spins or orbitals brings, so the crystal may be unstable against one.", "The values with spin–orbit coupling rest on a further run, with no atom moved. All the others leave it out.", "The hull is built from a list of measured and predicted phases of these elements, in the same method. Most of those were relaxed by a learned potential and then loosely by DFT, which in a few left the potential's cell as it was.", "In our tests the cohesive energies of 22 transition metals missed by 0.4 eV per atom on average, and a compound carries its elements' errors in proportion.", "The states at the Fermi level are averaged over about 0.1 eV.", "A label such as Ir1 counts that element's sites, in the structure's order.", "The formation energy is relative to bcc V, bcc W and fcc Ir.", "Our list of phases has no other structure of this formula, so none was compared."], "structure": {"cell": {"a": 4.698, "b": 5.419, "c": 6.144, "alpha": 102.25, "beta": 97.87, "gamma": 106.43}, "sites": [["V", "2i", 0.1177, 0.4445, 0.1954], ["W", "2i", 0.3119, 0.8634, 0.6134], ["Ir", "2i", 0.0978, 0.9398, 0.2024], ["Ir", "2i", 0.2842, 0.3541, 0.5908], ["Ir", "2i", 0.4875, 0.7432, 0.9966]], "relaxed_in": "r²SCAN", "before_relaxation": {"source": "a calculated one from the Alexandria database", "space_group": "P-1", "cell": {"a": 4.734, "b": 5.463, "c": 6.181, "alpha": 102.36, "beta": 97.77, "gamma": 106.51}, "sites": [["V", "2i", 0.1161, 0.4441, 0.1953], ["W", "2i", 0.3106, 0.8613, 0.6119], ["Ir", "2i", 0.0981, 0.9405, 0.2024], ["Ir", "2i", 0.2861, 0.3541, 0.5917], ["Ir", "2i", 0.4873, 0.7433, 0.9967]]}}, "values": {"formation_energy_eV_per_atom": -0.371, "energy_above_hull_meV_per_atom": 93, "cohesive_energy_eV_per_atom": 7.17, "band_gap_eV": 0.0, "states_at_fermi_level_per_eV_per_atom": 0.74, "unenhanced_sommerfeld_coefficient_mJ_per_K2_per_mol_of_atoms": 1.74, "density_g_per_cm3": 18.8, "volume_Å3_per_atom": 14.33, "magnetic_order": "none", "formation_energy_with_spin_orbit_eV_per_atom": -0.369, "band_gap_with_spin_orbit_eV": 0.0, "states_at_fermi_level_with_spin_orbit_per_eV_per_atom": 0.75, "dimensions_of_bonding": 3, "is_polar": false, "nearest_neighbours_Å": {"V–Ir": 2.64, "W–Ir": 2.66}, "neighbours": {"V": "9 Ir at 2.64 to 2.78 Å, 1 V at 2.76 Å and 2 W at 2.80 and 2.88 Å [cuboctahedron]", "W": "9 Ir at 2.66 to 2.80 Å, 1 W at 2.71 Å and 2 V at 2.80 and 2.88 Å [cuboctahedron]", "Ir1": "3 W (1 at 2.66, 1 at 2.71 and 1 at 2.75 Å), 6 Ir at 2.69 to 2.81 Å and 3 V (2 at 2.70 and 1 at 2.72 Å) [cuboctahedron]", "Ir2": "3 V (1 at 2.64, 1 at 2.73 and 1 at 2.78 Å), 5 Ir at 2.69 to 2.83 Å and 4 W at 2.70 to 2.80 Å [cuboctahedron]", "Ir3": "3 V (1 at 2.64, 1 at 2.65 and 1 at 2.73 Å), 2 W at 2.66 and 2.69 Å and 7 Ir at 2.68 to 2.83 Å [cuboctahedron]"}, "lowest_mixture_of_other_formulas": [{"formula": "VIr3", "space_group": "P6_3/mmc", "share_of_atoms": 0.4, "formation_energy_eV_per_atom": -0.554, "structure_is_from": "the Materials Project"}, {"formula": "WIr", "space_group": "Pmma", "share_of_atoms": 0.4, "formation_energy_eV_per_atom": -0.301, "structure_is_from": "the Materials Project"}, {"formula": "VIr", "space_group": "Cmmm", "share_of_atoms": 0.2, "formation_energy_eV_per_atom": -0.605, "structure_is_from": "the Materials Project"}], "energy_above_that_mixture_meV_per_atom": 93}, "notes_on_the_results": {"notes": ["The VIr₃ in the mixture lies 19 meV per atom below a measured form, which is in space group Pm-3m (COD 1538096).", "No lower state came from starting with parallel or opposed spins. The first, coarse run had moments, which died in the relaxation."]}, "run_times": {"relaxation_and_ground_state": ["The learned potential PET-OMat, first guess at the structure, which DFT may not use (10 atoms): 11 s on 4 vCPUs (AMD EPYC).", "r²SCAN single point (10 atoms, 72 k-points, spin-polarised): 38 s on 4 vCPUs (Intel Xeon).", "r²SCAN single point, 13 runs: from 7 s (10 atoms, 288 k-points, light settings) to 69 s (20 atoms, 120 k-points, spin-polarised, light settings) on 16 vCPUs, summing to 5.5 min.", "r²SCAN relaxation, 2 runs (10 atoms, 280 k-points, spin-polarised, 7 steps): 33 to 78 s each on 16 vCPUs.", "r²SCAN single point with band energies (10 atoms, 360 k-points, bands at 799 k-points): 18 s on 16 vCPUs (AMD EPYC).", "r²SCAN single point with density of states (10 atoms, 140 k-points, 1,120-point k-mesh for the density of states): 8 s on 16 vCPUs (AMD EPYC).", "r²SCAN+SOC single point with density of states (10 atoms, 140 k-points, 1,120-point k-mesh for the density of states): 85 s on 16 vCPUs (AMD EPYC).", "Together these used 2.5 vCPU-hours."]}}